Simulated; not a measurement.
{"formula": "Y8AuGe3Te4", "space_group": "R-3m", "property": "orbital make-up of the electronic states", "method": {"name": "r²SCAN+rVV10, with Löwdin's projections of the states", "program": "our DFT code", "known_error": "In our tests on 61 crystals, our DFT code and VASP agreed within 0.05 eV on a centre and 1 point on a share nine times in ten, but another choice of orbitals often changes a share by 10 to 60% of itself, and typically moves a centre by 0.1 eV, or by 0.3 for an early metal's d and 0.7 for a metal's p."}, "notes": ["Our DFT code projects the states on free atoms' orbitals, made orthogonal by Löwdin's method, and our own script averages over energy, so counts and shares are approximate.", "A shell's centre is the mean energy of the middle 80% of its filled states, over all its element's atoms, and its marks are the means around their 10% and 90% points. Its count includes its share of the bonds, so a formally empty shell has one too.", "Energies are from the Fermi level, and states are counted down to −12 eV, or −17 for Y 4d, Ge 4s, Ge 4p, Te 5s and Te 5p. A shell may have gaps between its marks, so its centre is a mean and needn't be a level. Weight in a distant band can pull a mark far out, and the centre too.", "Densities of states are of both spins, and are converged to about 5%, except beside narrow peaks and in dips. Those at the Fermi level are averaged over about 0.1 eV, so beside a steep edge they take in its tail.", "The rest of the states lies in shells that aren't named, such as most elements' outer s, or in no orbital, as between the atoms. Most metals' empty p shells aren't projected on, so their neighbours' counts and shares take in part of that weight.", "The d shell of Y is wide enough to take in part of the neighbours' states, so its weight in the filled states and at the Fermi level can be too high.", "These states are calculated without spin–orbit coupling, which would split Au 5d and Te 5p."], "values": {"filled_shells": {"Y 4d": {"electrons_per_atom": 2.0, "centre_eV": -2.64, "lower_mark_eV": null, "upper_mark_eV": -0.4}, "Au 5d": {"electrons_per_atom": 9.6, "centre_eV": -5.28, "lower_mark_eV": -5.4, "upper_mark_eV": -4.9}, "Ge 4s": {"electrons_per_atom": 1.4, "centre_eV": -8.12, "lower_mark_eV": -8.5, "upper_mark_eV": -7.1}, "Ge 4p": {"electrons_per_atom": 3.3, "centre_eV": -1.67, "lower_mark_eV": -3.1, "upper_mark_eV": -0.9}, "Te 5s": {"electrons_per_atom": 1.6, "centre_eV": -12.11, "lower_mark_eV": -12.5, "upper_mark_eV": -11.4}, "Te 5p": {"electrons_per_atom": 4.6, "centre_eV": -3.75, "lower_mark_eV": -4.9, "upper_mark_eV": -2.4}}, "states_at_the_fermi_level_per_eV_per_atom": 0.46, "mean_states_per_eV_per_atom_in_ranges_from_the_fermi_level": {"−1.5 to 0 eV": 0.46, "−0.3 to 0 eV": 0.42, "0 to 0.3 eV": 0.57, "0 to 1.5 eV": 0.43}, "shares_at_the_fermi_level_percent": {"Y 4d": 77, "Ge 4p": 6, "Te 5p": 4, "Au 5d": 1, "the rest": 12}, "states_at_the_fermi_level_per_eV_per_atom_of_its_element": {"Y 4d": 0.71, "Au 5d": 0.096, "Ge 4s": 0.002, "Ge 4p": 0.14, "Te 5s": 0.005, "Te 5p": 0.082}}, "structure": {"cell": {"a": 8.44, "c": 21.277}, "sites": [["Y", "6c", 0, 0, 0.2604], ["Y", "18h", 0.1634, 0.8366, 0.592], ["Au", "3a", 0, 0, 0], ["Ge", "9e", 0.5, 0, 0], ["Te", "3b", 0, 0, 0.5], ["Te", "9d", 0.5, 0, 0.5]], "relaxed_in": "r²SCAN+rVV10", "starting_structure": "a calculated one from the Alexandria database"}, "ground_state": {"method": "r²SCAN+rVV10", "program": "our DFT code", "energy_above_hull_meV_per_atom": 51, "magnetic_order": "none"}, "notes_on_the_results": {"notes": ["Part of Y 4d lies far down, among the s bands, which pull its lower mark down to −7.5 eV, so that isn't given as a value.", "Within 1.5 eV of the Fermi level the density of states, per eV and atom and averaged over about 0.1 eV, is highest (0.97) at −1.45 eV. It stays above half of that from −2.18 to −0.93 eV, which reaches beyond those 1.5 eV. Within 1.5 eV of the Fermi level it is lowest (0.11) at −0.55 eV."]}, "run_times": {"this_property": ["Our DFT code, r²SCAN+rVV10 single point with density of states (16 atoms, 5×5×5 k-mesh, 10×10×10 k-mesh for the density of states): 31 s on 16 vCPUs (AMD EPYC)."]}}